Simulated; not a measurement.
{"formula": "La4O3N", "space_group": "Pm-3m", "property": "relaxed structure and formation energy", "method": {"name": "r²SCAN", "program": "dft", "known_error": "On oxides and halides in our tests, it missed measured formation enthalpies by 0.07 eV per atom and volumes by 1% on average. Its competing phases and elements may have used any of our builds. Put on one zero, their energies agreed within 0.13 meV per atom in nine of ten, but about one magnetic run in fifty ended in another state."}, "notes": ["A learned potential took the relaxation's first steps, and DFT finished it. No distortion of lower symmetry was looked for, except any that an order of spins or orbitals brings, so the crystal may be unstable against one.", "The hull is built from a list of measured and predicted phases of these elements, in the same method. Most of those were relaxed by a learned potential and then loosely by DFT, which in a few left the potential's cell as it was.", "The states at the Fermi level are averaged over about 0.1 eV.", "A label such as La1 counts that element's sites, in the structure's order.", "The formation energy is relative to double hcp La, O₂ molecules and N₂ molecules."], "structure": {"cell": {"a": 5.184}, "sites": [["La", "1a", 0, 0, 0], ["La", "3c", 0, 0.5, 0.5], ["O", "3d", 0.5, 0, 0], ["N", "1b", 0.5, 0.5, 0.5]], "relaxed_in": "r²SCAN", "before_relaxation": {"source": "a calculated one from the Open Quantum Materials Database", "space_group": "Pm-3m", "cell": {"a": 5.162}, "sites": [["La", "1a", 0, 0, 0], ["La", "3c", 0, 0.5, 0.5], ["O", "3d", 0.5, 0, 0], ["N", "1b", 0.5, 0.5, 0.5]]}}, "values": {"formation_energy_eV_per_atom": -2.711, "energy_above_hull_meV_per_atom": 16, "cohesive_energy_eV_per_atom": 6.34, "band_gap_eV": 0.0, "states_at_fermi_level_per_eV_per_atom": 0.37, "unenhanced_sommerfeld_coefficient_mJ_per_K2_per_mol_of_atoms": 0.87, "density_g_per_cm3": 7.36, "volume_Å3_per_atom": 17.41, "magnetic_order": "none", "dimensions_of_bonding": 3, "is_polar": false, "nearest_neighbours_Å": {"La–N": 2.59, "La–O": 2.59}, "neighbours": {"La1": "6 O at 2.59 Å [LaO₆ octahedron]", "La2": "4 O at 2.59 Å and 2 N at 2.59 Å [LaO₄N₂ octahedron]", "O": "6 La at 2.59 Å", "N": "6 La at 2.59 Å"}, "shortest_distances_of_other_pairs_Å": {"La–La": 3.67}, "lowest_mixture_of_other_formulas": [{"formula": "La3O2N", "space_group": "Fddd", "share_of_atoms": 0.75, "formation_energy_eV_per_atom": -2.613, "structure_is_by_analogy": true}, {"formula": "La2O3", "space_group": "P-3m1", "share_of_atoms": 0.208, "formation_energy_eV_per_atom": -3.683, "structure_is_from": "the Materials Project"}, {"formula": "La", "share_of_atoms": 0.042}], "energy_above_that_mixture_meV_per_atom": 16}, "notes_on_the_results": {"notes": ["Through its 6 O, La1 shares edges with 12 La, and corners with 6 La (La–O–La 180°). Through its 4 O and 2 N, La2 shares edges with 12 La, and corners with 6 La (La–N/O–La 180°).", "Another structure of this formula, one built by analogy with a form of La₄CO₃, in space group Cmmm, lies 13 meV per atom below the crystal. That structure has a formation energy of −2.724 eV per atom and 17.4 Å³ per atom, and is listed with 8 atoms in its primitive cell. On its own mesh of k-points, that structure's gap is zero in r²SCAN.", "The relaxed crystal is itself among the listed phases, one from OQMD.", "No lower state came from starting with parallel spins."]}, "run_times": {"relaxation_and_ground_state": ["The learned potential PET-MAD, first guess at the structure, which DFT may not use (8 atoms): 12 s on 4 vCPUs (AMD EPYC).", "r²SCAN single point, 5 runs (8 atoms): from 6 s (256 k-points, light settings) to 9 s (686 k-points) on 4 vCPUs (AMD EPYC), summing to 39 s.", "r²SCAN relaxation (8 atoms, 7×7×7 k-mesh, 4 steps): 9 s on 4 vCPUs (AMD EPYC).", "r²SCAN single point with band energies (8 atoms, 500 k-points, bands at 78 k-points): 12 s on 4 vCPUs (AMD EPYC).", "Together these used 4.8 vCPU-minutes."]}}